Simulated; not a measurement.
{"formula": "Sr2Mg3Ag2", "space_group": "C2/m", "property": "Bader charges", "method": {"name": "r²SCAN, with Bader's analysis of the density", "program": "our DFT code", "known_error": "In our tests on over 100 crystals, our DFT code's and VASP's mean charges of an element differed by 0.01 e in the median, and by about 0.3 e at most, in perchlorates, where our DFT code's match a calculation with all the electrons."}, "notes": ["Sites are numbered by element in the order of the structure's list, and are given only where an element's atoms differ by 0.05 e or more.", "A Bader charge is not an oxidation state: in a salt it's usually smaller, and in an alloy it also counts how the atoms share the space.", "Our own script averages the atoms' charges, and gives any maximum of the density on a bond between two like atoms of a non-metal or metalloid to those atoms.", "Electrons between the atoms, as in an electride, count as an atom's unless the density has a maximum there."], "structure": {"cell": {"a": 11.534, "b": 4.585, "c": 8.123, "beta": 116.4}, "sites": [["Sr", "4i", 0.362, 0, 0.2248], ["Mg", "2a", 0, 0, 0], ["Mg", "4i", 0.1442, 0, 0.4338], ["Ag", "4i", 0.3631, 0, 0.7954]], "relaxed_in": "r²SCAN", "starting_structure": "a calculated one from the Alexandria database"}, "values": {"mean_charges_e": {"Sr": 1.26, "Mg": 0.85, "Ag": -2.52}, "charges_of_unlike_sites_e": {"Mg1": 1.07, "Mg2": 0.74}, "mean_basin_volumes_Å3": {"Sr": 23.2, "Mg": 17.1, "Ag": 47.4}}, "ground_state": {"method": "r²SCAN", "program": "our DFT code", "energy_above_hull_meV_per_atom": 5, "magnetic_order": "none"}, "run_times": {"this_property": ["Our DFT code, r²SCAN single point with Bader charges (7 atoms, 480 k-points): 9 s on 16 vCPUs (AMD EPYC)."]}}